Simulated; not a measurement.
{"formula": "C4H5N3S", "space_group": "P2_1/c", "property": "electric field gradients and quadrupole couplings", "method": {"name": "r²SCAN+rVV10", "program": "dft", "known_error": "In our tests on 74 crystals, 83 quadrupole couplings of various elements lay typically 10% from the measured ones, and within 25% four times in five, though small ones can be far off."}, "notes": ["The gradients are for atoms at rest. Vzz is the tensor's principal value of largest size. A coupling is the size of eQVzz/h, for the isotope's tabulated quadrupole moment Q (Stone, IAEA, INDC(NDS)-0833, 2021). A site's number counts its element's sites in the structure's order.", "Our tests had no ²H, and no ¹⁴N in a molecule. Where water or a CH₃, NH₃ or NH₄ group turns, a measured coupling is an average, and can be far smaller.", "The remaining notes are on the crystal's structure and ground state.", "In a crystal of molecules, the gap in r²SCAN+rVV10 was typically 35 to 45% narrower than by G₀W₀ in our tests."], "caution": "Some of these results are doubtful; see the notes after them.", "values": {"sites": {"C1": {"Vzz_1e21_V_per_m2": 2.94, "asymmetry": 0.61}, "C2": {"Vzz_1e21_V_per_m2": 4.23, "asymmetry": 0.48}, "C3": {"Vzz_1e21_V_per_m2": 2.16, "asymmetry": 0.17}, "C4": {"Vzz_1e21_V_per_m2": 3.03, "asymmetry": 0.07}, "H1": {"Vzz_1e21_V_per_m2": 2.71, "asymmetry": 0.09, "isotope": "2H", "quadrupole_coupling_size_MHz": 0.187, "highest_NQR_line_MHz": 0.145}, "H2": {"Vzz_1e21_V_per_m2": 2.7, "asymmetry": 0.04, "isotope": "2H", "quadrupole_coupling_size_MHz": 0.187, "highest_NQR_line_MHz": 0.142}, "H3": {"Vzz_1e21_V_per_m2": 2.82, "asymmetry": 0.05, "isotope": "2H", "quadrupole_coupling_size_MHz": 0.195, "highest_NQR_line_MHz": 0.149}, "H4": {"Vzz_1e21_V_per_m2": 2.81, "asymmetry": 0.06, "isotope": "2H", "quadrupole_coupling_size_MHz": 0.194, "highest_NQR_line_MHz": 0.149}, "H5": {"Vzz_1e21_V_per_m2": 2.75, "asymmetry": 0.04, "isotope": "2H", "quadrupole_coupling_size_MHz": 0.19, "highest_NQR_line_MHz": 0.144}, "N1": {"Vzz_1e21_V_per_m2": -12.0, "asymmetry": 0.2, "Vzz_axis": "at 48° to its shortest bond (to C)", "isotope": "14N", "quadrupole_coupling_size_MHz": 5.91, "highest_NQR_line_MHz": 4.73}, "N2": {"Vzz_1e21_V_per_m2": -9.62, "asymmetry": 0.32, "Vzz_axis": "at 55° to its shortest bond (to C)", "isotope": "14N", "quadrupole_coupling_size_MHz": 4.76, "highest_NQR_line_MHz": 3.95}, "N3": {"Vzz_1e21_V_per_m2": -10.1, "asymmetry": 0.2, "Vzz_axis": "at 68° to its shortest bond (to N)", "isotope": "14N", "quadrupole_coupling_size_MHz": 5.0, "highest_NQR_line_MHz": 4.0}, "S": {"Vzz_1e21_V_per_m2": -20.8, "asymmetry": 0.89, "isotope": "33S", "quadrupole_coupling_size_MHz": 34.9, "highest_NQR_line_MHz": 19.6}}}, "structure": {"cell": {"a": 7.613, "b": 6.989, "c": 11.299, "beta": 113.19}, "sites": [["C", "4e", 0.0799, 0.1764, 0.1196], ["C", "4e", 0.1048, 0.2164, 0.7295], ["C", "4e", 0.2445, 0.5097, 0.1546], ["C", "4e", 0.422, 0.7391, 0.5488], ["H", "4e", 0.0125, 0.0368, 0.1024], ["H", "4e", 0.0584, 0.2324, 0.3032], ["H", "4e", 0.2944, 0.7366, 0.4599], ["H", "4e", 0.4935, 0.601, 0.5644], ["H", "4e", 0.5206, 0.6504, 0.0452], ["N", "4e", 0.1339, 0.2444, 0.0296], ["N", "4e", 0.1875, 0.047, 0.7476], ["N", "4e", 0.218, 0.0849, 0.5459], ["S", "4e", 0.3618, 0.7293, 0.1861]], "relaxed_in": "r²SCAN+rVV10", "starting_structure": "a measured one from the Crystallography Open Database"}, "ground_state": {"method": "r²SCAN+rVV10", "program": "dft", "energy_above_hull_meV_per_atom": 316, "magnetic_order": "none"}, "notes_on_the_results": {"notes": ["By Löwdin's projections, N1's p orbital along the axis of Vzz holds 1.59 electrons, and the two across it 1.05 each on average; N2's p orbital along the axis of Vzz holds 1.61 electrons, and the two across it 1.13 each on average; N3's p orbital along the axis of Vzz holds 1.58 electrons, and the two across it 1.09 each on average. These counts move charge from anions to cations, so they compare only between sites with like neighbours, and to about 0.03 electron. In our tests such counts followed large changes of a gradient, but not always those of about 10%.", "Where the asymmetry is near 1, Vzz's sign and axis say little.", "The remaining notes are on the crystal's structure and ground state.", "Another structure of this formula, a measured one (COD 2226802) in space group P-1, made of separate C₄H₅N₃S molecules whose atoms are bonded differently, lies 107 meV per atom below the crystal."]}, "run_times": {"this_property": ["r²SCAN+rVV10 single point with electric field gradients (52 atoms, 72 k-points): 23 s on 16 vCPUs (Intel Xeon).", "r²SCAN+rVV10 single point (52 atoms, 72 k-points): 24 s on 16 vCPUs (Intel Xeon).", "Together these used 13 vCPU-minutes."]}}